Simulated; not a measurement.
{"formula": "PdAlPaO6", "space_group": "P312", "property": "electric field gradients and quadrupole couplings", "method": {"name": "r²SCAN", "program": "dft", "known_error": "In our tests on 74 crystals, 83 quadrupole couplings of various elements lay typically 10% from the measured ones, and within 25% four times in five, though small ones can be far off."}, "notes": ["The gradients are for atoms at rest. Vzz is the tensor's principal value of largest size. A coupling is the size of eQVzz/h, for the isotope's tabulated quadrupole moment Q (Stone, IAEA, INDC(NDS)-0833, 2021). The gradients are calculated with harder PAW data than usual, which can change the gradients at elements other than Pa by about a tenth.", "Spin–orbit coupling is left out, which can move the gradients at and beside Pa. In our tests it moved some heavy elements' by next to nothing, and Bi's in Bi₂Se₃ by over half.", "The remaining notes are on the crystal's structure and ground state.", "Few compounds of Pa have been made, so a missing competing phase is likelier than usual.", "Where empty 5f levels set the gap, that in r²SCAN can be far narrower than a hybrid functional's, and we haven't tested it against measurement."], "values": {"sites": {"Pd": {"Vzz_1e21_V_per_m2": null}, "Al": {"Vzz_1e21_V_per_m2": 0.28, "asymmetry": 0.0, "isotope": "27Al", "quadrupole_coupling_size_MHz": 1.0, "highest_NQR_line_MHz": 0.301}, "Pa": {"Vzz_1e21_V_per_m2": -35.9, "asymmetry": 0.0, "Vzz_axis": "along c"}, "O": {"Vzz_1e21_V_per_m2": 10.5, "asymmetry": 0.55, "isotope": "17O", "quadrupole_coupling_size_MHz": 6.49, "highest_NQR_line_MHz": 1.85}}}, "structure": {"cell": {"a": 5.01, "c": 4.754}, "sites": [["Pd", "1a", 0, 0, 0], ["Al", "1c", "1/3", "2/3", 0], ["Pa", "1f", "2/3", "1/3", 0.5], ["O", "6l", 0.0252, 0.3465, 0.2246]], "relaxed_in": "r²SCAN", "starting_structure": "a calculated one from the Alexandria database"}, "ground_state": {"method": "r²SCAN", "program": "dft", "energy_above_hull_meV_per_atom": 1, "magnetic_order": "none"}, "notes_on_the_results": {"notes": ["In 10²¹ V/m², Vzz comes out as −0.82 (asymmetry 0.00) at Pd. That isn't given as a value, since it's what is left of large parts that cancel, on which our codes have disagreed."]}, "run_times": {"this_property": ["r²SCAN single point with electric field gradients (9 atoms, 8×8×8 k-mesh, 800 eV cutoff): 70 s on 4 vCPUs (Intel Xeon)."]}}